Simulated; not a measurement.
{"defect": "Zn in place of Hf", "place": "2.5 Å into the amorphous HfO₂ from interface 2, amorphous InGa₃Zn₂O₈ over amorphous HfO₂", "stack": "amorphous HfO₂ on amorphous InGa₃Zn₂O₈", "series": ["Zn on the Hf site of amorphous HfO₂ in a stack of amorphous HfO₂ on amorphous InGa₃Zn₂O₈, by its depth at interface 2, amorphous InGa₃Zn₂O₈ over amorphous HfO₂"], "model": "The clean cell has 260 atoms and is 11.0 × 11.0 Å in the plane. It repeats 14 Å of amorphous InGa₃Zn₂O₈ and 12 Å of amorphous HfO₂, with no vacuum. The periodic stack has 14 Å of amorphous InGa₃Zn₂O₈ and 12 Å of amorphous HfO₂, with two abrupt interfaces and no hydrogen. Both glasses were melted and quenched together, with walls to keep their cations from mixing, on the learned potential NEP89, and then annealed on the learned potential PET-MAD, while a restraint kept the layers from polarising along the normal. This one was chosen from 8 that r²SCAN relaxed, by their energies, gaps, built-in fields and odd coordinations. It was quenched as InGaZnO₄, and Ga then replaced half of the In, evenly in depth and on the sites with fewer neighbours. r²SCAN aged it by keeping whichever of 601 local disturbances lowered it, and relaxed its atoms and its period at a fixed area. The glass rearranged on that replacement, with atoms moving by up to 2.3 Å, so a site may have other neighbours than in the InGaZnO₄ stack. It is one model of many possible local structures.", "method": "Plane-wave PAW DFT in our DFT code, with waves that fade out about a cutoff of 510 eV and end at 561, the one k-point (¼, ¼, ¼) and 0.01 eV of Gaussian smearing. The meta-GGA r²SCAN and the screened hybrid HSE06 each relaxed all the atoms, at a fixed lattice. The learned potential PET-MAD, which knows no charge, relaxed 48 starts near this site and proposed 21 forms. Rough neutral single points, and then the relaxed states' orbitals, suggested which charges could be stable with the Fermi level between about -0.2 and 4.5 eV on HSE06's scale below. No charge past ±4 was tried, nor past ±2 in a cell that differs from the clean one only by an O atom or an added H. r²SCAN relaxed the likeliest forms, and some that were built by rule, with the charge +4, +3, +2, +1, 0, −1 or −2. In each charge that it held, it also relaxed any new form among the lowest two that another learned potential found from those forms and 32 or more distortions. That search had two rounds, whose starts and forms are counted together, repeats included. The second had more and other distortions, and handed up to twice as many forms to r²SCAN. HSE06 relaxed the lowest of them and further starts, with the charge +4, +3, +2, +1, 0, −1 or −2. Each charge's lowest state was then solved again, in every functional, with a free spin and a search for lower electronic states. A charge counts only if it stays at the defect. Its periodic images are removed by this study's own solution of Komsa and Pasquarello's model, with a Gaussian charge and a fitted dipole between layers of calculated permittivity, lined up at the far atoms. As a check, HSE06 relaxed each state again in a cell of twice the area, without that search. A layer's band edges are calculated apart, in the same functional on a k-mesh, and lined up by the potential at its inner atoms. They are the bulk material's, and lack a thin layer's confinement, though a monolayer's are those of the lone sheet. A crystal's have r²SCAN's shift from spin–orbit coupling, which nothing else has, and a glass's lie in the tails of its bands. No energy has vibrations or temperature.", "known_errors": "Against 10 measured levels of dangling bonds at Si and SiC under SiO₂, HSE06 was 0.58 eV off on average (28% of the gap). That failed our check, as it did no better between like cases than predicting no change. On Si its +1/0 levels were on average 0.31 eV too low (28%), and its 0/−1 levels 0.13 eV too high (12%). On SiC those of a C adatom over a second-layer C, which may not be the measured centre, were 2.01 eV too high (62%). Against 46 measured levels of main-group defects in bulk crystals, placed in the middle of such stacks' channels, HSE06 gave a value for 43, and was 0.13 eV off on average (7% of the gap). That missed our marks, but beat predicting no change between like cases. Against 24 measured levels of transition metals placed likewise, HSE06 was 0.18 eV off on average (13% of the gap). That passed our check. Against 9 measured levels in insulators, which are less surely assigned, HSE06 gave a value for 7, and was 0.54 eV off on average (8% of the insulator's calculated gap), mostly too low. That missed our marks, but beat predicting no change between like cases. Against 36 measured valence offsets at insulators, HSE06 was 0.73 eV off on average (36% of their size), mostly too low. That missed our marks, but beat predicting no change between like cases. HSE06's isotropic hyperfine couplings were a median of 22% from 9 measured ones. That missed our marks, but beat predicting no change between like cases. A 4×4 k-mesh moved r²SCAN's formation energies of seven defects by up to 0.03 eV (about 1%) in a stack on Si that is 12 Å wide, and a Si vacancy's by 0.18 eV (about 5%) in one of 11 Å. The search for forms had one round unless the method says two, and it can miss a lower one, above all in a glass. After one round, a harder search put some charge over 0.1 eV lower in r²SCAN in 18 of 70 random defects, by 0.55 eV on average (19% of those formation energies) and up to 1.3. After two, a third round did so in 8 of 50 others, by 0.47 eV on average (23% of those formation energies) and up to 1.0. A state with fewer than two unpaired electrons had our DFT code's light search for lower electronic states, and its standard one lowered none of 180 such states. In 139 defects, VASP's r²SCAN levels on the same structures differed by 0.02 eV on average (0.8% of the first layer's HSE06 gap).", "notes": ["In HSE06 these atoms have left their sites in the clean stack, by up to 2.1 Å: in charge +3, +2, +1 and 0, O230. The energies and levels of such a charge include that rearrangement.", "In HSE06's charge 0 the stack has rebonded well beyond the defect, and an atom over 5 Å away has moved by over 1 Å. Its energy and levels include that rearrangement.", "In HSE06's charge +3, +2 and 0 the stack's own anions have bonded to each other (O106–O192 and O192–O200), which takes two holes. A level that makes such a bond may be the stack's own, and the search reaches it beside only some defects.", "A cell of twice the area moves HSE06's energy of charge 0 by -0.37 eV and −1 by -0.16 eV, so the values aren't converged to better than that.", "In a cell of twice the area, charge 0 relaxed to other bonds, which is part of its change there.", "The defect may have further levels in its own layer's wider gap, since a charge whose orbital lies in the bands of amorphous InGa₃Zn₂O₈ can't be kept on it here.", "A level within about 1 eV of an edge of amorphous HfO₂ may be that of a carrier which the glass traps by itself, beside the defect.", "In HSE06 the valence band of amorphous HfO₂ reaches into the gap of amorphous InGa₃Zn₂O₈, to 0.08 eV, so a level or a Fermi level under that lies in that band.", "In the cell of twice the area, the stack rearranged far from the defect in charge +1, so that gives no check."], "conventions": "Edges, levels and orbitals count from each functional's own valence edge of amorphous InGa₃Zn₂O₈, where that layer comes nearest to the defect. A formation energy has the Fermi level there, and exchanges atoms with hcp Zn and hcp Hf. A solid element has its r²SCAN structure, a dense k-mesh, and no spin unless it's Cr, Mn, Fe, Co or Ni. A hybrid's energy for a metal is a doubtful zero, as the program often warned there of an unstable state, and its search lowered Co and Ni by 0.1 to 0.3 eV an atom. Atoms keep their numbers in the clean stack. The near atoms' places count from the defect's centre, with z across the layers. Each is at its periodic image nearest that, so a bond may cross the cell's edge. An IAO charge is an atom's charge in our DFT code's intrinsic atomic orbitals. A distortion includes any shift of whole layers against each other, which so small a cell can exaggerate.", "the_site_in_the_clean_stack_in_HSE06": {"atoms": [{"atom": "Hf151", "bonds_angstrom": ["O 1.967", "O 2.004", "O 2.069", "O 2.095", "O 2.172", "O 2.593"]}]}, "band_edges_eV": {"HSE06": {"amorphous InGa₃Zn₂O₈": {"valence": 0.0, "conduction": 2.86}, "amorphous HfO₂": {"valence": 0.08, "conduction": 5.64}}, "HISS": {"amorphous InGa₃Zn₂O₈": {"valence": 0.0, "conduction": 3.81}, "amorphous HfO₂": {"valence": 0.14, "conduction": 6.5}}, "TASK": {"amorphous InGa₃Zn₂O₈": {"valence": 0.0, "conduction": 2.71}, "amorphous HfO₂": {"valence": -0.07, "conduction": 5.25}}, "r²SCAN": {"amorphous InGa₃Zn₂O₈": {"valence": 0.0, "conduction": 1.71}, "amorphous HfO₂": {"valence": -0.05, "conduction": 4.39}}}, "lowest held charges as the Fermi level rises through the gap of amorphous InGa₃Zn₂O₈": {"HSE06": ["+3", "+2", "0", "−2"], "HISS": ["+3", "+2", "0", "−2"], "TASK": ["+3", "+2", "0", "−2"], "r²SCAN": ["+3", "+2", "0", "−2"]}, "charge_transition_levels": [{"charges": "+3/+2", "eV": {"HSE06": 0.95, "HISS": 1.36, "TASK": 0.16, "r²SCAN": 0.16}, "against amorphous InGa₃Zn₂O₈": {"in the gap": ["HSE06", "HISS", "TASK", "r²SCAN"]}, "in_HSE06": {"both_charges_can_be_the_lowest": true, "mass_weighted_distortion_angstrom_root_u": 4.8, "from the edges of amorphous InGa₃Zn₂O₈, eV": {"over_valence": 0.95, "under_conduction": 1.91}, "from the edges of amorphous HfO₂, eV": {"over_valence": 0.87, "under_conduction": 4.68}, "at the fixed atoms of charge +3": {"vertical_level_eV": 2.46, "relaxation_energy_eV": 1.51}, "eV in a cell of twice the area": 0.97}}, {"charges": "+2/+1", "eV": {"HSE06": 1.72, "HISS": 2.18, "TASK": 0.79, "r²SCAN": 0.67}, "against amorphous InGa₃Zn₂O₈": {"in the gap": ["HSE06", "HISS", "TASK", "r²SCAN"]}, "in_HSE06": {"both_charges_can_be_the_lowest": false, "note": "The two charges differ in their bonds, so the distortion and any relaxation energy include that rebonding, which may have a barrier.", "from the edges of amorphous InGa₃Zn₂O₈, eV": {"over_valence": 1.72, "under_conduction": 1.14}, "from the edges of amorphous HfO₂, eV": {"over_valence": 1.63, "under_conduction": 3.92}}}, {"charges": "+2/0", "eV": {"HSE06": 1.26, "HISS": 1.75, "TASK": 0.28, "r²SCAN": 0.29}, "against amorphous InGa₃Zn₂O₈": {"in the gap": ["HSE06", "HISS", "TASK", "r²SCAN"]}, "in_HSE06": {"both_charges_can_be_the_lowest": true, "mass_weighted_distortion_angstrom_root_u": 26.3, "note": "The two charges differ in their bonds, so the distortion and any relaxation energy include that rebonding, which may have a barrier.", "from the edges of amorphous InGa₃Zn₂O₈, eV": {"over_valence": 1.26, "under_conduction": 1.6}, "from the edges of amorphous HfO₂, eV": {"over_valence": 1.18, "under_conduction": 4.37}, "eV in a cell of twice the area": 1.03}}, {"charges": "+1/0", "against amorphous InGa₃Zn₂O₈": {"in the gap": ["HSE06", "HISS"], "under the valence edge": ["TASK", "r²SCAN"]}, "in_HSE06": {"both_charges_can_be_the_lowest": false, "note": "The two charges differ in their bonds, so the distortion and any relaxation energy include that rebonding, which may have a barrier.", "from the edges of amorphous InGa₃Zn₂O₈, eV": {"under_conduction": 2.05}, "from the edges of amorphous HfO₂, eV": {"over_valence": 0.73, "under_conduction": 4.83}, "at the fixed atoms of charge +1": {"vertical_level_eV": 3.39, "relaxation_energy_eV": 2.58}, "at the fixed atoms of charge 0": {"vertical_level_eV": 0.09}}}, {"charges": "0/−1", "eV": {"HSE06": 2.38, "HISS": 2.85, "TASK": 1.16, "r²SCAN": 1.2}, "against amorphous InGa₃Zn₂O₈": {"in the gap": ["HSE06", "HISS", "TASK", "r²SCAN"]}, "in_HSE06": {"both_charges_can_be_the_lowest": false, "mass_weighted_distortion_angstrom_root_u": 22.6, "note": "The two charges differ in their bonds, so the distortion and any relaxation energy include that rebonding, which may have a barrier.", "from the edges of amorphous InGa₃Zn₂O₈, eV": {"over_valence": 2.38, "under_conduction": 0.48}, "from the edges of amorphous HfO₂, eV": {"over_valence": 2.29, "under_conduction": 3.26}, "eV in a cell of twice the area": 2.59}}, {"charges": "0/−2", "eV": {"HSE06": 1.76, "HISS": 2.25, "TASK": 0.79}, "against amorphous InGa₃Zn₂O₈": {"in the gap": ["HSE06", "HISS", "TASK", "r²SCAN"]}, "in_HSE06": {"both_charges_can_be_the_lowest": true, "mass_weighted_distortion_angstrom_root_u": 21.1, "note": "The two charges differ in their bonds, so the distortion and any relaxation energy include that rebonding, which may have a barrier.", "from the edges of amorphous InGa₃Zn₂O₈, eV": {"over_valence": 1.76, "under_conduction": 1.1}, "from the edges of amorphous HfO₂, eV": {"over_valence": 1.68, "under_conduction": 3.88}, "eV in a cell of twice the area": 1.89}}, {"charges": "−1/−2", "eV": {"HSE06": 1.15, "HISS": 1.66, "TASK": 0.41, "r²SCAN": 0.41}, "against amorphous InGa₃Zn₂O₈": {"in the gap": ["HSE06", "HISS", "TASK", "r²SCAN"]}, "in_HSE06": {"both_charges_can_be_the_lowest": false, "mass_weighted_distortion_angstrom_root_u": 9.3, "note": "The two charges differ in their bonds, so the distortion and any relaxation energy include that rebonding, which may have a barrier.", "from the edges of amorphous InGa₃Zn₂O₈, eV": {"over_valence": 1.15, "under_conduction": 1.71}, "from the edges of amorphous HfO₂, eV": {"over_valence": 1.06, "under_conduction": 4.49}, "at the fixed atoms of charge −1": {"vertical_level_eV": 2.97, "relaxation_energy_eV": 1.82}, "eV in a cell of twice the area": 1.2}}], "U = E(q+1) + E(q−1) − 2E(q), in eV, by q": {"+2": {"HSE06": 0.76, "HISS": 0.82, "TASK": 0.62, "r²SCAN": 0.51}, "+1": {"HSE06": -0.91, "HISS": -0.85, "TASK": -1.01, "r²SCAN": -0.75}, "−1": {"HSE06": -1.23, "HISS": -1.19, "TASK": -0.75, "r²SCAN": -0.79}}, "charge_states": [{"charge": "+3", "formation_energy_eV": {"HSE06": 4.52, "HISS": 3.51, "r²SCAN": 7.57}, "in_HSE06": {"net_spin_moment_mu_B": 1, "atoms": [{"atom": "Zn261", "bonds_angstrom": {"O100": 1.936, "O207": 1.971, "O111": 1.975, "O205": 2.103}, "bond_angles_degrees": [79.6, 94.7, 99.7, 104.6, 127.2, 145.0]}, {"atom": "O192", "bonds_angstrom": {"O200": 1.292, "O106": 1.363}, "bond_angles_degrees": [109.0], "iao_charge": 0.23}, {"atom": "O200", "bonds_angstrom": {"O192": 1.292, "Hf142": 2.308}, "bond_angles_degrees": [99.8], "iao_charge": -0.27, "iao_charge_in_the_clean_stack": -0.77}, {"atom": "Ga6", "bonds_angstrom": {"O118": 1.861, "O234": 1.93, "O203": 1.941, "O75": 1.95, "O240": 2.156}, "iao_charge": 1.1, "iao_charge_in_the_clean_stack": 1.07}, {"atom": "O93", "bonds_angstrom": {"In37": 2.1, "In24": 2.119, "In32": 2.149}, "bond_angles_degrees": [101.4, 101.5, 130.2], "iao_charge": -0.85, "iao_charge_in_the_clean_stack": -0.83}, {"atom": "Ga14", "bonds_angstrom": {"O188": 1.85, "O185": 1.867, "O236": 1.978, "O124": 2.037, "O121": 2.04}, "iao_charge_in_the_clean_stack": 1.1}, {"atom": "O115", "bonds_angstrom": {"Ga4": 1.829, "Ga30": 1.893, "In34": 2.12}, "bond_angles_degrees": [113.9, 114.0, 128.9], "iao_charge": -0.8, "iao_charge_in_the_clean_stack": -0.78}, {"atom": "In32", "bonds_angstrom": {"O93": 2.149, "O70": 2.154, "O231": 2.156, "O230": 2.173, "O75": 2.352, "O233": 2.383}, "iao_charge": 1.22, "iao_charge_in_the_clean_stack": 1.19}], "new_bonds_angstrom": {"Ga14–O121": 2.04, "Zn49–O215": 2.12, "Zn52–O124": 2.08, "Zn52–O220": 2.06, "Zn54–O96": 2.14, "O100–Zn261": 1.94, "O106–Hf162": 2.44, "O106–O192": 1.36, "O111–Zn261": 1.97, "Hf152–O230": 2.12, "Hf154–O214": 2.71, "O205–Zn261": 2.1, "O207–Zn261": 1.97}, "broken_bonds_angstrom": {"Ga6–O93": 2.61, "Ga14–O115": 2.94, "In32–O192": 4.94, "Zn44–O230": 3.38, "Zn49–O98": 3.26, "Zn50–O230": 3.79, "Zn52–O96": 3.01, "Zn54–O103": 3.05, "Hf152–O192": 4.37, "Hf154–O200": 3.59, "Hf155–O192": 3.16}, "largest_move_of_a_host_atom_angstrom": {"within 5 Å": 2.92, "beyond": 1.0}, "hirshfeld_spins": {"O192": 0.41, "O200": 0.39, "O106": 0.12}, "hyperfine_couplings_MHz": [{"atom": "O192", "isotope": "O-17", "isotropic": -56.3, "principal_values": [-231.5, 28.0, 34.6]}, {"atom": "O200", "isotope": "O-17", "isotropic": -40.3, "principal_values": [-191.7, 33.6, 37.2]}, {"atom": "O106", "isotope": "O-17", "isotropic": -14.8, "principal_values": [-65.8, 8.6, 12.9]}, {"atom": "O87", "isotope": "O-17", "isotropic": -4.4, "principal_values": [-10.3, -1.6, -1.5]}], "included_correction_for_periodic_images_eV": 0.21, "near_atoms_angstrom": {"Zn261": [0.01, -0.1, 0.05], "O100": [-0.25, 1.8, -0.21], "O207": [1.13, 0.11, 1.66], "O111": [-0.87, 0.47], "O205": [1.1, -1.41, -1.19], "O200": [-2.22, 0.14, -0.97], "O192": [-2.59, 1.14, -0.24], "O241": [-0.26, 0.66, -3.15], "Hf149": [2.97, 0.85, 1.14], "Hf157": [0.5, -3.25, -0.33], "Hf150": [0.24, 3.11, 1.26], "O183": [3.1, 0.9, -0.94], "Ga31": [0.88, -0.78, 3.21], "Hf154": [0.16, -1.38, -3.19], "O244": [3.41, 0.59], "Hf158": [-0.47, 3.13, -1.84], "Hf152": [-1.95, -2.59, 1.95], "O230": [-2.88, -0.76, 2.46], "O233": [-0.59, -1.91, 3.38], "O106": [-3.95, 1.16, -0.17], "O75": [0.18, 0.29, 4.56], "Hf142": [-4.28, -0.55, -1.76], "In32": [-2.07, -0.37, 4.44], "O70": [-2.69, 1.62, 4.99], "O203": [0.85, -2.18, 5.56], "O231": [-3.18, -2.15, 4.93], "Ga6": [0.88, -0.37, 6.26], "O234": [2.68, 0.25, 5.95], "O93": [-1.71, -0.52, 6.55], "O240": [0.27, 1.66, 6.64], "In37": [-1.8, 1.49, 7.13], "In24": [-2.95, -2.15, 7.08], "O118": [0.74, -0.83, 8.06], "O124": [-3.88, 1.74, 7.56], "O236": [4.74, 1.13, 8.12], "Ga4": [-1.44, 4.38, 9.36], "Ga14": [-4.79, 1.56, 9.38], "O185": [-3.48, 0.58, 10.27], "Ga30": [-2.0, 1.62, 10.73], "O115": [-2.64, 3.35, 10.28], "O121": [5.07, 0.41, 10.63], "O188": [5.48, 3.15, 9.97], "In34": [-4.2, 4.46, 11.19]}}, "change of HSE06's formation energy in a cell of twice the area, eV": 0.08}, {"charge": "+2", "formation_energy_eV": {"HSE06": 5.48, "HISS": 4.87, "r²SCAN": 7.73}, "in_HSE06": {"net_spin_moment_mu_B": 0, "atoms": [{"atom": "Zn261", "bonds_angstrom": {"O100": 1.928, "O111": 1.954, "O207": 2.03, "O205": 2.174, "O200": 2.296}}, {"atom": "Ga6", "bonds_angstrom": {"O118": 1.87, "O234": 1.92, "O203": 1.935, "O75": 1.947, "O240": 2.167}, "iao_charge_in_the_clean_stack": 1.07}, {"atom": "O93", "bonds_angstrom": {"In37": 2.1, "In24": 2.118, "In32": 2.151}, "bond_angles_degrees": [100.5, 101.4, 130.8], "iao_charge": -0.85, "iao_charge_in_the_clean_stack": -0.83}, {"atom": "Ga14", "bonds_angstrom": {"O188": 1.851, "O185": 1.868, "O236": 1.97, "O124": 2.029, "O121": 2.05}, "iao_charge": 1.08, "iao_charge_in_the_clean_stack": 1.1}, {"atom": "O115", "bonds_angstrom": {"Ga4": 1.83, "Ga30": 1.892, "In34": 2.119}, "bond_angles_degrees": [113.9, 114.0, 128.8], "iao_charge": -0.8, "iao_charge_in_the_clean_stack": -0.78}, {"atom": "In32", "bonds_angstrom": {"O93": 2.151, "O230": 2.156, "O70": 2.156, "O231": 2.162, "O75": 2.361, "O233": 2.37}, "iao_charge": 1.22, "iao_charge_in_the_clean_stack": 1.19}, {"atom": "O192", "bonds_angstrom": {"O200": 1.422, "O106": 1.427}, "bond_angles_degrees": [104.8], "iao_charge": -0.04}, {"atom": "Zn44", "bonds_angstrom": {"O231": 1.935, "O186": 2.024, "O134": 2.032, "O110": 2.034}, "bond_angles_degrees": [90.9, 94.4, 103.3, 119.2, 120.0, 130.5]}], "new_bonds_angstrom": {"Ga14–O121": 2.05, "Zn49–O215": 2.14, "Zn52–O124": 2.09, "Zn52–O220": 2.07, "Zn54–O96": 2.13, "O100–Zn261": 1.93, "O106–Hf162": 2.35, "O106–O192": 1.43, "O111–Zn261": 1.95, "Hf152–O230": 2.11, "Hf154–O214": 2.79, "O192–O200": 1.42, "O200–Zn261": 2.3, "O205–Zn261": 2.17, "O207–Zn261": 2.03}, "broken_bonds_angstrom": {"Ga6–O93": 2.65, "Ga14–O115": 2.94, "In32–O192": 4.96, "Zn44–O230": 3.34, "Zn49–O98": 3.25, "Zn50–O230": 3.79, "Zn52–O96": 3.02, "Zn54–O103": 3.02, "Hf152–O192": 4.47, "Hf154–O200": 3.51, "Hf155–O192": 3.15}, "largest_move_of_a_host_atom_angstrom": {"within 5 Å": 2.98, "beyond": 0.97}, "localised_orbitals": [{"eV": 0.28, "spin": "both", "filling": 1.0, "share_on_the_near_atoms": 0.74, "largest_shares": {"O192": 0.38, "O200": 0.33, "O106": 0.12}}], "included_correction_for_periodic_images_eV": 0.01, "near_atoms_angstrom": {"Zn261": [-0.17, -0.08, 0.02], "O100": [-0.2, 1.83], "O207": [1.07, 0.11, 1.62], "O111": [-0.86, -1.83, 0.53], "O205": [1.08, -1.38, -1.19], "O200": [-2.2, 0.13, -1.03], "O192": [-2.55, 1.24], "Hf149": [2.93, 0.85, 1.14], "O241": [-0.23, 0.68, -3.19], "Hf157": [0.51, -3.22, -0.32], "O183": [3.09, 0.94, -0.94], "Hf150": [0.23, 3.12, 1.27], "Ga31": [0.87, -0.77, 3.18], "Hf154": [0.17, -1.35, -3.16], "O244": [3.38, -1.08, 0.58], "Hf158": [-0.49, 3.13, -1.82], "Hf152": [-1.97, -2.61, 1.97], "O230": [-2.89, -0.78, 2.49], "O233": [-0.6, -1.91, 3.41], "O106": [-3.97, 1.15, -0.08], "O75": [0.18, 0.28, 4.56], "In32": [-2.08, -0.38, 4.45], "O70": [-2.69, 1.61, 5.01], "O203": [0.85, -2.21, 5.59], "O186": [5.2, -1.41, 2.84], "O231": [-3.2, -2.17, 4.94], "Ga6": [0.9, -0.39, 6.25], "O234": [2.69, 0.23, 5.95], "O93": [-1.73, -0.54, 6.57], "O240": [0.26, 1.65, 6.63], "Zn44": [-5.05, -2.44, 4.42], "O134": [4.23, -2.15, 5.46], "In37": [-1.8, 1.48, 7.12], "O110": [-4.89, -4.47, 4.33], "In24": [-2.98, -2.17, 7.08], "O118": [0.74, -0.83, 8.06], "O124": [-3.89, 1.72, 7.57], "O236": [4.74, 1.12, 8.14], "Ga4": [-1.44, 4.36, 9.36], "Ga14": [-4.79, 1.55, 9.38], "O185": [-3.48, 0.57, 10.27], "Ga30": [-2.0, 1.61, 10.72], "O115": [-2.64, 3.34, 10.28], "O121": [5.07, 0.41, 10.64], "O188": [5.48, 3.14, 9.97], "In34": [-4.2, 4.45, 11.19]}}, "change of HSE06's formation energy in a cell of twice the area, eV": 0.09}, {"charge": "+1", "formation_energy_eV": {"HSE06": 7.19, "HISS": 7.05, "r²SCAN": 8.4}, "in_HSE06": {"net_spin_moment_mu_B": 1, "atoms": [{"atom": "Zn261", "bonds_angstrom": {"O207": 1.946, "O100": 1.958, "O111": 1.998, "O205": 2.136, "O192": 2.151}, "iao_charge": 1.53}, {"atom": "O192", "bonds_angstrom": {"O200": 1.307, "Zn261": 2.151, "Hf142": 2.275}, "bond_angles_degrees": [71.1, 100.2, 168.9], "iao_charge": -0.24}, {"atom": "O200", "bonds_angstrom": {"O192": 1.307, "Hf142": 2.226, "Hf154": 2.494}, "bond_angles_degrees": [75.2, 134.0, 150.8], "iao_charge": -0.24, "iao_charge_in_the_clean_stack": -0.77}, {"atom": "Ga13", "bonds_angstrom": {"O102": 1.882, "O110": 1.92, "O206": 1.943, "O222": 1.973, "O107": 2.083}, "iao_charge": 1.03, "iao_charge_in_the_clean_stack": 1.02}, {"atom": "O231", "bonds_angstrom": {"Zn44": 1.934, "In24": 2.123, "In32": 2.145}, "bond_angles_degrees": [101.5, 112.3, 122.6], "iao_charge": -0.98, "iao_charge_in_the_clean_stack": -0.94}, {"atom": "In32", "bonds_angstrom": {"O70": 2.135, "O231": 2.145, "O93": 2.172, "O230": 2.182, "O233": 2.306, "O75": 2.351}, "iao_charge": 1.21, "iao_charge_in_the_clean_stack": 1.19}, {"atom": "Zn44", "bonds_angstrom": {"O231": 1.934, "O186": 1.995, "O110": 2.016, "O134": 2.051}, "bond_angles_degrees": [89.6, 92.9, 105.4, 120.2, 122.3, 128.0]}, {"atom": "O230", "bonds_angstrom": {"Hf155": 2.041, "Hf152": 2.105, "In32": 2.182}, "bond_angles_degrees": [101.8, 127.5, 128.1], "iao_charge": -0.8, "iao_charge_in_the_clean_stack": -1.03}], "new_bonds_angstrom": {"O100–Zn261": 1.96, "O106–Hf162": 2.14, "O111–Zn261": 2.0, "Hf142–O192": 2.27, "Hf152–O230": 2.11, "O192–O200": 1.31, "O192–Zn261": 2.15, "O205–Zn261": 2.14, "O207–Zn261": 1.95}, "broken_bonds_angstrom": {"Ga13–O231": 2.49, "In32–O192": 4.97, "Zn44–O230": 3.26, "Zn50–O230": 3.71, "Zn54–O103": 3.03, "Hf152–O192": 3.46, "Hf155–O192": 3.31}, "largest_move_of_a_host_atom_angstrom": {"within 5 Å": 2.64, "beyond": 0.74}, "hirshfeld_spins": {"O192": 0.51, "O200": 0.41}, "hyperfine_couplings_MHz": [{"atom": "O192", "isotope": "O-17", "isotropic": -50.6, "principal_values": [-246.9, 45.3, 49.8]}, {"atom": "O200", "isotope": "O-17", "isotropic": -42.7, "principal_values": [-199.9, 33.2, 38.6]}, {"atom": "O111", "isotope": "O-17", "isotropic": -4.5, "principal_values": [-11.0, -1.3, -1.1]}, {"atom": "O241", "isotope": "O-17", "isotropic": -4.7, "principal_values": [-9.1, -2.5, -2.4]}], "localised_orbitals": [{"eV": 2.95, "spin": "down", "filling": 0.0, "share_on_the_near_atoms": 0.92, "largest_shares": {"O192": 0.48, "O200": 0.39}}], "included_correction_for_periodic_images_eV": 0.02, "near_atoms_angstrom": {"Zn261": [0.0, -0.06, 0.11], "O100": [-0.37, 1.83], "O207": [1.13, 0.17, 1.68], "O111": [-0.63, -1.86, 0.71], "O205": [1.13, -1.38, -1.14], "O192": [-2.04, -0.26, -0.53], "O200": [-1.86, -0.66, -1.76], "Hf157": [0.59, -3.23, -0.28], "O241": [0.7, -3.25], "Hf149": [2.99, 0.87, 1.19], "Hf150": [0.25, 3.11, 1.23], "Hf154": [0.13, -1.34, -3.09], "Ga31": [0.89, -0.77, 3.19], "O183": [3.2, 0.94, -0.89], "O244": [3.41, -1.07, 0.61], "Hf158": [-0.47, 3.15, -1.84], "Hf152": [-1.91, -2.63, 1.99], "O230": [-2.87, -0.82, 2.47], "O233": [-0.6, -1.89, 3.46], "Hf142": [-4.06, -0.32, -1.58], "O75": [0.2, 0.3, 4.56], "Hf155": [-4.54, -0.01, 1.62], "In32": [-2.04, -0.38, 4.45], "O107": [-1.76, -4.15, 3.51], "O70": [-2.64, 1.6, 4.95], "O186": [5.19, -1.33, 2.87], "O231": [-3.18, -2.13, 4.95], "O93": [-1.71, -0.49, 6.59], "Zn44": [-5.01, -2.39, 4.36], "O134": [4.27, -2.14, 5.45], "O102": [-3.12, 4.5, 5.05], "Ga13": [-3.08, -4.62, 5.05], "O222": [-1.41, -4.34, 6.06], "O110": [-4.78, -4.38, 4.18], "In24": [-3.01, -2.16, 7.06], "O206": [-3.82, -4.1, 6.77]}}, "higher_forms_without_the_electronic_search": {"HSE06": [{"eV_higher": 0.06, "net_spin_moment_mu_B": 1, "new_bonds_angstrom": {"Ga14–O121": 1.98, "Zn49–O99": 2.05, "Zn54–O96": 2.11, "O100–Zn261": 1.9, "O106–Hf162": 2.06, "O111–O192": 1.44, "O111–Zn261": 2.04, "Hf152–O230": 2.08, "Hf157–O192": 2.34, "O200–Zn261": 2.16, "O205–Zn261": 2.12, "O207–Zn261": 2.07}, "broken_bonds_angstrom": {"Ga14–O115": 3.04, "In32–O192": 4.93, "Zn44–O230": 3.17, "Zn49–O96": 3.13, "Zn50–O230": 3.53, "Zn54–O103": 3.25, "Zn59–O121": 2.58, "O99–Hf162": 3.62, "Hf155–O192": 4.01}}], "r²SCAN": [{"eV_higher": 0.12, "net_spin_moment_mu_B": 1, "new_bonds_angstrom": {"Zn49–O99": 2.07, "Zn54–O96": 2.08, "O100–Zn261": 1.9, "O106–Hf162": 2.05, "O111–O192": 1.46, "O111–Zn261": 2.04, "Hf152–O230": 2.08, "Hf157–O192": 2.35, "Hf166–O221": 2.38, "O200–Zn261": 2.13, "O205–Zn261": 2.13, "O207–Zn261": 2.07}, "broken_bonds_angstrom": {"Ga6–O93": 2.62, "In32–O192": 4.91, "Zn44–O230": 3.19, "Zn49–O96": 3.01, "Zn50–O230": 3.56, "Zn54–O103": 3.22, "O99–Hf162": 3.58, "Hf155–O192": 4.02}}, {"eV_higher": 0.29, "net_spin_moment_mu_B": 1, "new_bonds_angstrom": {"O100–Zn261": 1.92, "O106–Hf162": 2.22, "O111–Zn261": 1.94, "Hf142–O192": 2.24, "Hf152–O230": 2.13, "O189–O192": 1.51, "O200–Zn261": 2.11, "O207–Zn261": 2.04}, "broken_bonds_angstrom": {"Ga6–O93": 2.64, "In32–O192": 4.58, "Zn44–O230": 3.18, "Zn50–O230": 3.61, "Zn54–O103": 2.95}}, {"eV_higher": 0.52, "net_spin_moment_mu_B": 1, "new_bonds_angstrom": {"In32–O233": 2.29, "Ga35–O186": 2.17, "O100–Zn261": 1.89, "O106–Hf162": 2.22, "O111–Zn261": 1.9, "Hf152–O230": 2.33, "O192–O230": 1.49, "O200–Zn261": 2.04, "O207–Zn261": 2.08}, "broken_bonds_angstrom": {"Ga6–O93": 2.77, "In32–O192": 3.11, "Zn44–O230": 2.8, "Zn50–O230": 3.5, "Zn54–O103": 2.89}}]}}, {"charge": "0", "formation_energy_eV": {"HSE06": 8.0, "HISS": 8.37, "r²SCAN": 8.32}, "in_HSE06": {"net_spin_moment_mu_B": 0, "atoms": [{"atom": "Zn261", "bonds_angstrom": {"O100": 1.939, "O111": 2.036, "O207": 2.079, "O200": 2.099, "O205": 2.148}, "iao_charge": 1.53}, {"atom": "Ga6", "bonds_angstrom": {"O118": 1.895, "O234": 1.907, "O203": 1.928, "O75": 1.928, "O240": 2.12}, "iao_charge": 1.08, "iao_charge_in_the_clean_stack": 1.07}, {"atom": "O93", "bonds_angstrom": {"Zn56": 2.157, "In24": 2.185, "In32": 2.203, "In37": 2.204}, "bond_angles_degrees": [88.0, 90.7, 95.5, 98.2, 140.3, 161.5], "iao_charge": -0.94, "iao_charge_in_the_clean_stack": -0.83}, {"atom": "In32", "bonds_angstrom": {"O70": 2.119, "O231": 2.152, "O233": 2.185, "O93": 2.203, "O230": 2.209, "O75": 2.386}, "iao_charge": 1.21, "iao_charge_in_the_clean_stack": 1.19}, {"atom": "O192", "bonds_angstrom": {"O200": 1.455, "Hf142": 2.216, "Hf152": 2.292}, "bond_angles_degrees": [70.7, 133.7, 149.0], "iao_charge": -0.46}, {"atom": "Zn44", "bonds_angstrom": {"O231": 1.932, "O186": 1.993, "O110": 2.045, "O134": 2.083}, "bond_angles_degrees": [90.0, 92.0, 101.8, 113.0, 127.0, 130.7], "iao_charge": 1.53}, {"atom": "O230", "bonds_angstrom": {"Hf155": 2.012, "Hf152": 2.097, "In32": 2.209}, "bond_angles_degrees": [104.0, 122.5, 132.6], "iao_charge": -0.79, "iao_charge_in_the_clean_stack": -1.03}, {"atom": "Zn49", "bonds_angstrom": {"O228": 1.96, "O110": 1.973, "O98": 2.032, "O99": 2.034}, "bond_angles_degrees": [81.8, 90.3, 94.2, 107.3, 122.7, 129.9], "iao_charge": 1.49, "iao_charge_in_the_clean_stack": 1.47}], "new_bonds_angstrom": {"Ga31–O111": 2.14, "In32–O233": 2.19, "Zn49–O99": 2.03, "Zn54–O96": 2.08, "Zn56–O93": 2.16, "O100–Zn261": 1.94, "O106–Hf162": 2.07, "O111–Zn261": 2.04, "Hf142–O192": 2.22, "Hf150–O207": 2.64, "Hf152–O230": 2.1, "O192–O200": 1.46, "O200–Zn261": 2.1, "O205–Zn261": 2.15, "O207–Zn261": 2.08}, "broken_bonds_angstrom": {"Ga6–O93": 2.85, "In32–O192": 4.88, "Zn44–O230": 3.16, "Zn49–O96": 3.1, "Zn50–O230": 3.49, "Zn54–O103": 3.25, "Zn56–O83": 2.63, "O99–Hf162": 3.59, "Hf155–O192": 3.2}, "largest_move_of_a_host_atom_angstrom": {"within 5 Å": 2.43, "beyond": 1.16}, "localised_orbitals": [{"eV": 0.25, "spin": "both", "filling": 1.0, "share_on_the_near_atoms": 0.76, "largest_shares": {"O192": 0.35, "O200": 0.31}}], "included_correction_for_periodic_images_eV": -0.01, "near_atoms_angstrom": {"Zn261": [0.0, 0.0, 0.0], "O100": [-0.41, 1.88, -0.21], "O111": [-0.09, -1.68, 1.15], "O207": [1.1, 0.6, 1.66], "O200": [-1.63, -0.69, -1.13], "O205": [1.16, -1.37, -1.17], "O192": [-2.37, -1.54, -0.21], "Ga31": [0.72, -0.75, 2.89], "O241": [-0.18, 0.68, -3.15], "Hf157": [0.65, -3.17, -0.28], "Hf154": [0.15, -1.35, -3.03], "Hf150": [0.28, 3.07, 1.28], "Hf149": [3.04, 0.97, 1.18], "O244": [3.27, -1.0, 0.61], "O183": [3.23, 1.02, -0.89], "Hf152": [-1.89, -2.46, 1.83], "Hf158": [-0.43, 3.19, -1.82], "O230": [-2.94, -0.79, 2.53], "O233": [-0.76, -1.83, 3.52], "Hf142": [-3.79, -0.45], "O75": [0.2, 0.29, 4.47], "Hf155": [-4.57, -0.07, 1.59], "In32": [-2.08, -0.42, 4.53], "O70": [-2.67, 4.95], "O186": [5.17, -1.33, 2.8], "O203": [0.67, -2.21, 5.66], "O98": [3.35, -4.04, 3.23], "Ga6": [0.88, -0.36, 6.16], "O231": [-3.22, -2.18, 4.99], "O234": [2.7, 0.19, 5.95], "O99": [4.22, 4.49, 2.75], "O240": [0.19, 1.6, 6.59], "O93": [-1.91, -0.49, 6.73], "Zn44": [-5.05, -2.27, 4.37], "O134": [4.15, -2.17, 5.42], "In37": [-1.92, 1.7, 7.01], "O110": [-4.85, -4.29, 4.08], "In24": [-3.17, -2.24, 7.08], "O118": [0.73, -0.74, 8.01], "Zn49": [4.48, -5.29, 4.36], "O228": [3.17, -5.17, 5.82], "Zn56": [-1.1, -0.77, 8.71]}}, "change of HSE06's formation energy in a cell of twice the area, eV": -0.37, "higher_forms_without_the_electronic_search": {"r²SCAN": [{"eV_higher": 0.33, "net_spin_moment_mu_B": 0, "new_bonds_angstrom": {"Ga14–O121": 1.98, "Zn49–O99": 2.04, "Zn54–O96": 2.09, "O100–Zn261": 1.92, "O106–Hf162": 2.03, "O111–Zn261": 1.94, "Hf152–O230": 2.35, "Hf166–O221": 2.42, "O192–O230": 1.49, "O200–Zn261": 2.02, "O207–Zn261": 2.21}, "broken_bonds_angstrom": {"Ga6–O93": 2.66, "Ga14–O115": 3.01, "In32–O192": 3.14, "Zn44–O230": 2.73, "Zn49–O96": 3.15, "Zn50–O230": 3.27, "Zn54–O103": 3.28, "Zn59–O121": 2.53, "O99–Hf162": 3.55}}, {"eV_higher": 0.37, "net_spin_moment_mu_B": 0, "new_bonds_angstrom": {"Ga14–O121": 1.95, "Zn49–O99": 2.05, "Zn54–O96": 2.1, "Zn54–O236": 2.28, "O100–Zn261": 1.9, "O106–Hf162": 2.04, "O111–O192": 1.49, "O111–Zn261": 2.01, "Hf152–O230": 2.09, "Hf157–O192": 2.31, "Hf166–O221": 2.33, "O200–Zn261": 2.06, "O205–Zn261": 2.14, "O207–Zn261": 2.18}, "broken_bonds_angstrom": {"Ga14–O115": 3.01, "Ga14–O236": 2.3, "In32–O192": 4.91, "Zn44–O230": 3.15, "Zn49–O96": 3.1, "Zn50–O230": 3.51, "Zn54–O103": 3.24, "Zn59–O121": 2.65, "O99–Hf162": 3.61, "Hf155–O192": 4.0, "Hf160–O217": 2.84, "Hf177–O232": 2.89}}, {"eV_higher": 0.68, "net_spin_moment_mu_B": 0, "new_bonds_angstrom": {"O100–Zn261": 1.9, "O106–Hf162": 2.21, "O111–O200": 1.49, "O200–Zn261": 1.99, "O205–Zn261": 2.21, "O207–Zn261": 1.93}}, {"net_spin_moment_mu_B": 0, "new_bonds_angstrom": {"O100–Zn261": 1.9, "O106–Hf162": 2.21, "O111–Zn261": 1.9, "O200–Zn261": 2.0, "O207–Zn261": 2.09}}]}}, {"charge": "−1", "formation_energy_eV": {"HSE06": 10.38, "HISS": 11.22, "r²SCAN": 9.52}, "in_HSE06": {"net_spin_moment_mu_B": 1, "atoms": [{"atom": "Zn261", "bonds_angstrom": {"O100": 1.919, "O111": 1.946, "O207": 2.023, "O200": 2.117}, "bond_angles_degrees": [72.8, 94.8, 95.6, 98.3, 162.4, 167.6]}, {"atom": "O200", "bonds_angstrom": {"Zn261": 2.117, "Hf142": 2.304, "Hf154": 2.399}, "bond_angles_degrees": [97.4, 125.3, 137.3], "iao_charge": -0.6, "iao_charge_in_the_clean_stack": -0.77}], "new_bonds_angstrom": {"O100–Zn261": 1.92, "O106–Hf162": 2.17, "O111–Zn261": 1.95, "O200–Zn261": 2.12, "O207–Zn261": 2.02}, "largest_move_of_a_host_atom_angstrom": {"within 5 Å": 0.67, "beyond": 0.35}, "hirshfeld_spins": {"O200": 0.8}, "hyperfine_couplings_MHz": [{"atom": "O200", "isotope": "O-17", "isotropic": -53.1, "principal_values": [-311.1, 75.4, 76.3]}, {"atom": "O111", "isotope": "O-17", "isotropic": -43.7, "principal_values": [-79.6, -26.0, -25.6]}, {"atom": "O241", "isotope": "O-17", "isotropic": -14.3, "principal_values": [-29.0, -7.1, -6.8]}, {"atom": "Zn261", "isotope": "Zn-67", "isotropic": -21.0, "principal_values": [-22.3, -20.7, -20.1]}], "localised_orbitals": [{"eV": 2.71, "spin": "down", "filling": 0.0, "share_on_the_near_atoms": 0.89, "largest_shares": {"O200": 0.72}}], "included_correction_for_periodic_images_eV": 0.07, "near_atoms_angstrom": {"Zn261": [-0.32, -0.03, 0.11], "O207": [1.1, 0.11, 1.55], "O100": [-0.45, 1.86], "O111": [-0.79, -1.9, 0.36], "O200": [-1.6, -0.57, -1.48], "O205": [-1.22], "Hf154": [0.1, -1.36, -2.99], "O241": [-0.19, 0.67, -3.23], "Ga31": [0.86, -0.77, 3.11], "Hf149": [3.03, 0.8, 1.16], "Hf150": [0.29, 3.1, 1.23], "Hf157": [0.65, -3.31, -0.34], "O183": [3.25, 0.9, -0.91], "O192": [-2.54, -0.79, 2.29], "O244": [3.42, -1.14, 0.57], "Hf158": [-0.43, 3.16, -1.85], "Hf152": [-1.83, -2.65, 1.89], "Hf142": [-3.89, -0.34, -1.5]}}, "change of HSE06's formation energy in a cell of twice the area, eV": -0.16, "higher_forms_without_the_electronic_search": {"r²SCAN": [{"eV_higher": 0.32, "net_spin_moment_mu_B": 1, "new_bonds_angstrom": {"O100–Zn261": 1.92, "O106–Zn261": 2.02, "O111–Zn261": 1.97, "Hf150–O207": 2.49, "O200–Zn261": 2.1}, "broken_bonds_angstrom": {"O67–Hf145": 3.04}}]}}, {"charge": "−2", "formation_energy_eV": {"HSE06": 11.53, "HISS": 12.88, "r²SCAN": 9.93}, "in_HSE06": {"net_spin_moment_mu_B": 0, "atoms": [{"atom": "Zn261", "bonds_angstrom": {"O100": 1.919, "O111": 1.93, "O200": 2.06, "O207": 2.174}, "bond_angles_degrees": [84.3, 89.0, 89.7, 98.7, 167.9, 169.7], "iao_charge": 1.51}, {"atom": "O99", "bonds_angstrom": {"Zn46": 1.924, "Hf148": 1.972, "Zn49": 2.105}, "bond_angles_degrees": [89.5, 110.1, 131.3], "iao_charge_in_the_clean_stack": -0.94}, {"atom": "Hf162", "bonds_angstrom": {"O106": 2.032, "O247": 2.063, "O204": 2.077, "O125": 2.122, "O256": 2.135, "O219": 2.182}, "iao_charge": 1.56, "iao_charge_in_the_clean_stack": 1.59}], "new_bonds_angstrom": {"Zn49–O99": 2.1, "O100–Zn261": 1.92, "O106–Hf162": 2.03, "O111–Zn261": 1.93, "O200–Zn261": 2.06, "O207–Zn261": 2.17}, "broken_bonds_angstrom": {"O99–Hf162": 3.48}, "largest_move_of_a_host_atom_angstrom": {"within 5 Å": 0.65, "beyond": 0.82}, "included_correction_for_periodic_images_eV": 0.21, "near_atoms_angstrom": {"Zn261": [-0.44, -0.02, 0.02], "O207": [1.55], "O100": [-0.44, 1.88, -0.23], "O111": [-0.65, -1.87, 0.55], "O200": [-1.62, -0.55, -1.58], "O205": [1.27, -1.54, -1.24], "Hf154": [0.0, -1.27, -2.9], "Ga31": [0.8, -0.74, 3.06], "Hf157": [0.61, -3.26, -0.33], "Hf150": [0.28, 3.09, 1.23], "Hf149": [3.04, 0.85, 1.16], "O241": [-0.12, 0.73, -3.32], "O183": [3.25, 0.97, -0.9], "O192": [-2.55, -0.79, 2.3], "O244": [3.42, -1.06, 0.56], "Hf158": [-0.41, 3.2, -1.85], "Hf152": [-1.85, -2.65, 1.91], "O106": [-3.65, 1.0, -0.01], "O125": [-3.68, 2.09, 2.48], "O219": [-3.14, 3.79, -0.78], "Hf162": [-4.46, 2.75, 0.62], "O256": [5.09, 1.35], "Zn46": [3.73, 2.79, 3.61], "O247": [5.28, 3.13, -0.98], "O204": [-3.98, 4.61, 1.41], "Hf148": [3.06, -5.5, 1.41], "O99": [4.16, 4.36, 2.59], "Zn49": [4.6, 5.38, 4.38]}}, "change of HSE06's formation energy in a cell of twice the area, eV": -0.11, "higher_forms_without_the_electronic_search": {"r²SCAN": [{"eV_higher": 0.1, "net_spin_moment_mu_B": 0, "new_bonds_angstrom": {"O100–Zn261": 1.92, "O106–Hf162": 2.15, "O111–Zn261": 1.93, "O200–Zn261": 2.04, "O207–Zn261": 2.16}}]}}], "to_add_to_HSE06's_formation_energies_eV": {"with Hf from amorphous HfO₂ that is in equilibrium with the element O": -10.39}, "HSE06's levels beyond that range, without the electronic search, eV": {"+4/+3": -0.75}, "charges_tried_and_not_held": {"r²SCAN": {"+4": "a hole lay in the stack's own filled states, wholly or in part"}}, "agreement_of_the_functionals": {"formation_energies_of_one_sign": "6 of 6"}, "run_times": ["r²SCAN relaxation in our DFT code, 5 runs (260 atoms): 227 to 376 s each on 16 vCPUs (AMD EPYC, AMD EPYC 9755).", "search of the defect's forms with the learned potential PET-MAD, 2 runs (260 atoms): 253 to 330 s each on 16 vCPUs (AMD EPYC, Intel Xeon).", "r²SCAN single point with a search for lower states in our DFT code (260 atoms): 201 s on 32 vCPUs (AMD EPYC).", "r²SCAN rough single points on the proposed forms in our DFT code, 6 runs (260 atoms): 169 to 466 s each on 16 vCPUs (AMD EPYC 9755, Intel Xeon, Intel Xeon Platinum 8488C).", "r²SCAN relaxation in our DFT code, 26 runs (260 atoms): 15 to 40 s each on one H100.", "relaxations with a learned potential, and not DFT, 7 runs (260 atoms): 7 to 18 s each on one shared H100.", "r²SCAN single point with a search for lower states in our DFT code, 8 runs (260 atoms): 19 to 21 s each on one H100.", "HSE06 relaxation in our DFT code (260 atoms): 405 s on 32 vCPUs (AMD EPYC).", "HSE06 single point with a search for lower states in our DFT code (260 atoms): 1,134 s on 32 vCPUs (AMD EPYC).", "HSE06 relaxation in our DFT code, 14 runs (260 to 520 atoms): 21 to 231 s each on one H100.", "HSE06 single point with a search for lower states in our DFT code, 12 runs (260 atoms): 59 to 164 s each on one H100.", "HISS single point with a search for lower states in our DFT code, 6 runs (260 atoms): 75 to 99 s each on one H100.", "HISS single point with a search for lower states in our DFT code (260 atoms): 1,857 s on 32 vCPUs (Intel Xeon).", "TASK single point with a search for lower states in our DFT code, 6 runs (260 atoms): 18 to 19 s each on one H100.", "TASK single point with a search for lower states in our DFT code (260 atoms): 219 s on 32 vCPUs (AMD EPYC).", "HSE06 relaxation in our DFT code (520 atoms): 54 s on one H200."]}